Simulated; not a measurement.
{"formula": "RbLuSe2", "space_group": "R-3m", "property": "Seebeck coefficient against doping and temperature", "of": {"carriers": "electrons"}, "method": {"name": "Boltzmann equation at a constant relaxation time, on r²SCAN's bands with spin–orbit coupling and without rVV10", "program": "The DFT code and BoltzTraP2 26.3.1", "known_error": "In our only tests with gaps over 1 eV in r²SCAN, on three oxides and TiCoSb, whose gaps reach 2.2 eV, it fell short of all 14 measured coefficients, typically by a third."}, "notes": ["BoltzTraP2 interpolated the bands from 298 k-points that symmetry leaves distinct, and misses further points near the edges by about 1 meV.", "Each mass is that of one parabolic band with as many electrons and the same conductivity or Seebeck coefficient.", "The values without an axis are for grains of all orientations side by side.", "While one sign of carrier conducts, the coefficient depends on how the relaxation time changes with energy, and not on its length. The second set of values has scattering in proportion to the density of states, which in doped crystals missed measurements by more, nearly always falling short, and sometimes had the wrong sign.", "The highest power factor is sought among the dopings of 10¹⁷ to 10²¹ per cm³ that give the coefficient the carriers' own sign, and leave the Fermi level within 0.5 eV of the gap.", "Doping only moves the Fermi level in the static crystal's bands, which is crude at 10²¹ per cm³. Phonon drag and polarons are left out, and whether the crystal can be so doped or so heated isn't calculated.", "The remaining notes are on the crystal's structure and ground state.", "The gap in r²SCAN+rVV10 is typically 20 to 30% too narrow, by our tests."], "structure": {"cell": {"a": 4.113, "c": 23.645}, "sites": [["Rb", "3a", 0, 0, 0], ["Lu", "3b", 0, 0, 0.5], ["Se", "6c", 0, 0, 0.2314]], "relaxed_in": "r²SCAN+rVV10", "starting_structure": "a measured one from the Crystallography Open Database"}, "values": {"net_doping_per_cm3": [1e+18, 1e+19, 1e+20, 1e+21], "seebeck_coefficient_microvolt_per_K": {"300 K": [-526, -329, -148, -40], "600 K": [-617, -419, -228, -79], "900 K": [-672, -474, -279, -112]}, "seebeck_coefficient_with_scattering_by_density_of_states_microvolt_per_K": {"300 K": [-474, -280, -110, -20], "600 K": [-566, -368, -180, -42], "900 K": [-617, -420, -226, -67]}, "seebeck_coefficient_by_axis_microvolt_per_K": {"a": {"300 K": [-526, -330, -149, -42], "600 K": [-619, -421, -230, -82], "900 K": [-676, -478, -283, -118]}, "c": {"300 K": [-523, -327, -146, -35], "600 K": [-611, -413, -221, -65], "900 K": [-658, -460, -265, -89]}}, "conductivity_over_relaxation_time_1e18_per_ohm_m_s": {"300 K": [0.057, 0.57, 5.6, 50], "600 K": [0.055, 0.55, 5.4, 49], "900 K": [0.053, 0.52, 5.2, 47]}, "conductivity_over_relaxation_time_by_axis_1e18_per_ohm_m_s": {"a": {"300 K": [0.065, 0.65, 6.4, 59], "600 K": [0.063, 0.63, 6.2, 58], "900 K": [0.061, 0.61, 6.0, 57]}, "c": {"300 K": [0.042, 0.42, 4.1, 33], "600 K": [0.039, 0.39, 3.8, 31], "900 K": [0.036, 0.36, 3.5, 29]}}, "fermi_level_above_the_conduction_band_bottom_eV": {"300 K": [-0.09, -0.03, 0.05, 0.26], "600 K": [-0.24, -0.12, 0.01, 0.25], "900 K": [-0.41, -0.23, -0.04, 0.23]}, "conductivity_mass_in_electron_masses": {"300 K": [0.49, 0.49, 0.5, 0.56], "600 K": [0.51, 0.51, 0.52, 0.57], "900 K": [0.54, 0.54, 0.54, 0.59]}, "seebeck_mass_in_electron_masses": {"300 K": [1.3, 1.3, 1.3, 1.3], "600 K": [1.3, 1.3, 1.3, 1.4], "900 K": [1.3, 1.3, 1.3, 1.4]}, "highest_power_factor_over_relaxation_time_1e10_W_per_m_K2_s": {"300 K": 12, "600 K": 34, "900 K": 61}, "doping_at_that_power_factor_per_cm3": {"300 K": 1e+20, "600 K": 4e+20, "900 K": 7e+20}, "seebeck_coefficient_at_that_power_factor_microvolt_per_K": {"300 K": -133, "600 K": -133, "900 K": -138}, "gap_of_these_bands_eV": 2.15}, "ground_state": {"method": "r²SCAN+rVV10", "program": "dft", "energy_above_hull_meV_per_atom": 0, "magnetic_order": "none"}, "notes_on_the_results": {"notes": ["The bands have a gap of 2.15 eV, against a gap of 2.30 eV without spin–orbit coupling.", "Within 0.3 eV of their bottom, the conduction bands have minima at the zone-boundary point k = (0, 0.5, 1) (3 valleys). Here k is in the reciprocal axes of the conventional cell. Valleys with a barrier of under 15 meV between them count as one."]}, "run_times": {"this_property": ["r²SCAN single point, 2 runs (4 atoms): 4 s (100 k-points) and 7 s (392 k-points) on 4 vCPUs (AMD EPYC).", "r²SCAN single point with band energies, 2 runs (4 atoms, 100 k-points): 6 s (bands at 20 k-points) and 7 s (bands at 68 k-points) on 4 vCPUs (AMD EPYC).", "r²SCAN+SOC single point with band energies (4 atoms, 100 k-points, bands at 48 k-points): 19 s on 4 vCPUs (AMD EPYC).", "r²SCAN+SOC single point with band energies, 2 runs (4 atoms, 100 k-points): 6 s (bands at 141 k-points) and 12 s (bands at 149 k-points) on 16 vCPUs (AMD EPYC).", "BoltzTraP2, band interpolation and Boltzmann transport (4 atoms, 4 bands, 298 irreducible k-points): 7 s on 4 vCPUs (Intel Xeon).", "BoltzTraP2, band interpolation and search for valleys (4 atoms, 4 bands, 298 irreducible k-points): 4 s on 4 vCPUs (Intel Xeon).", "Together these used 8.4 vCPU-minutes."]}}